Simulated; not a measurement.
{"formula": "CrRuRh2", "space_group": "I4/mmm", "property": "optical response and colour of a metal", "method": {"name": "r²SCAN", "program": "dft", "known_error": "In our tests on 21 metals, its reflectance near 633 nm missed the measured one by 4 percentage points in the median, but by 19 to 28 in copper, TiN and AuAl₂, and in an earlier test by 38 in VN."}, "notes": ["The spectrum is that of independent particles, without local fields or spin–orbit coupling. The free electrons' damping isn't calculated, but taken as 0.1 eV. The transitions between bands are smeared by 0.1 eV, and their lifetimes, which would smooth peaks and dips, are left out.", "A reflectance is a flat surface's at normal incidence, and the colour is that of its mirror reflection in daylight. They and ε are means over polarisations. The film is free-standing and has that mean ε, and the sunlight is AM1.5G. The sphere is far smaller than the wavelength, and a value for a range is a mean over photon energy. The dip is the lowest clear local minimum from 390 to 750 nm, and its place is only rough.", "These are the figures of the magnetic order that is given, and can change much with that order. The plasma energy and colour can be far off if the moments are false.", "The lowest plasmon is taken as the first energy at which ε₁ rises through zero with an ε₂ under 2, or under 5 if that zero is sharp. The strongest peak of energy loss can lie far higher. Over 8 eV ε₁ often grazes zero, so the plasmon can be many eV wide, and another zero could have counted. Its energy hasn't been tested against measurement.", "The remaining notes are on the crystal's structure and ground state.", "r²SCAN puts the magnetic metals Cr, Fe and Co too low in energy beside many of their compounds, so one that has been made can seem unstable, most of all where that element is among its competing phases.", "r²SCAN can give a metal moments that are too large, or that the real one lacks, and can choose the wrong order."], "caution": "The crystal's structure or ground state is in some doubt; see the notes after the results.", "structure": {"cell": {"a": 3.782, "c": 7.594}, "sites": [["Cr", "2a", 0, 0, 0], ["Ru", "2b", 0, 0, 0.5], ["Rh", "4d", 0, 0.5, 0.25]], "relaxed_in": "r²SCAN", "starting_structure": "a calculated one from the Alexandria database"}, "values": {"unscreened_plasma_energy_of_free_electrons_eV": 5.38, "least_unscreened_plasma_energy_over_polarisations_eV": 4.12, "polarisation_of_plasmon_and_onset": "across c", "lowest_plasmon_eV": 9.41, "interband_onset_eV": null, "reflectance_percent": {"450 nm": 67, "550 nm": 72, "633 nm": 74, "650 nm": 75}, "permittivity_at_633_nm": {"ε1": -21, "ε2": 44}, "dip_in_reflectance": {"wavelength_nm": 410, "reflectance_percent": 66}, "interband_ε2": {"0.5 eV": 78, "0.75 eV": 79, "1 eV": 78, "1.25 eV": 77, "1.5 eV": 72, "2 eV": 42, "3 eV": 25, "5 eV": 5.9}, "plasmonic_quality_−ε1/ε2_at_633_nm": 0.48, "colour_CIELAB": {"L*": 88, "a*": -1, "b*": 4, "C*": 4}, "sunlight_absorbed_by_an_opaque_piece_percent": 27, "daylight_through_a_10_nm_film_percent": 9, "width_of_hyperbolic_range_eV": 0.0, "absorption_of_a_small_sphere_in_water_um2_per_um3": {"400 to 700 nm": 7.8, "700 to 1350 nm": 1.9}, "mean_interband_ε2_from_800_to_2500_nm": 76}, "ground_state": {"method": "r²SCAN", "program": "dft", "energy_above_hull_meV_per_atom": 43, "magnetic_order": "antiferromagnetic"}, "notes_on_the_results": {"notes": ["The free electrons' plasma energy is 5.38 eV (5.9 across c and 4.1 along c). The plasmon is given for light polarised across c, where the crystal conducts best. That polarisation's ε₁ first rises through zero at 1.04 eV, but with an ε₂ of 74 that is too damped to count as a plasmon. The lowest zero that is sharp, or has little loss, is the plasmon at 9.41 eV.", "For light polarised across c, the ε₂ of the transitions between bands is already over 1 at 0.3 eV, the lowest energy that is looked at, so no onset is given. A clear window, in which it stays under 1 just above the plasmon, is looked for only where the plasmon lies under 5 eV.", "The absorption of a small sphere of it in water has no strong, clear peak between 0.5 and 5 eV, but rises to 58 μm² per μm³ by 5 eV. The sphere's plasmon needs ε₁ near −3.5 and a small ε₂.", "From 0.51 eV to 1.03 eV, ε₁ is negative for one polarisation and positive for another, and that is the widest of several such stretches. But to count as hyperbolic it has to be larger in size than ε₂ in both, and no such range is 0.05 eV wide. Within that stretch it comes nearest at 0.60 eV, where ε is −31 + 97i across c and 21 + 69i along c.", "The remaining notes are on the crystal's structure and ground state.", "The ground state leaves out spin–orbit coupling, which is strong on Ru, and can change or remove the moments, and with them the order and any gap."]}, "run_times": {"this_property": ["r²SCAN single point with independent-particle optics (8 atoms, 810 k-points, 405-point k-mesh for the optics, 142 bands, k·p interpolation between the k-points, spin-polarised): 3.0 min on 4 vCPUs (Intel Xeon)."]}}